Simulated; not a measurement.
{"film": "amorphous In–Zn oxide (In:Zn = 1:2)", "defect": "an oxygen vacancy", "method": "Plane-wave PAW DFT in VASP 6.6.1, with the potentials In_d, Ga_d_GW, Zn, O and H, at 450 eV, in a periodic amorphous cell of about 72 metal atoms, made self-consistent at the one k-point (¼, ¼, ¼). Each run begins with a rough one in PBEsol, which in a charged cell gives a BRMIX warning, as it starts from neutral atoms. Every run is a single point at a structure that r²SCAN relaxed in our DFT code, in a cell that a learned potential had quenched. A defect's structure is a minimum from a search about one site. It needn't be the lowest there, nor its charge the stable one. The cell has one defect for about 100 O, and a uniform background cancels any charge. Its O are matched to the perfect film's by the least movement, which also names any vacant site, and a distance from the defect is from the nearest of that site and its H. The O K edge is the absorption of X-rays by one O's 1s electron, in the dipole approximation, as the mean of three polarisations. The cell is made self-consistent, without spin, with a whole 1s electron or half of one taken from that O and from the cell, in the meta-GGA r²SCAN or LAK. With that density held, the empty levels are found at four special k-points. A line's energy is its level, plus the cost in total energy of the whole hole in the same functional, plus one constant for each method, which puts crystalline ZnO's highest peak at 537.6 eV, the median of seven published spectra, which span 1.1 eV. Lines are Gaussians, 1 eV wide at half height, and there are no vibrations or excitations of a second electron. Everything is for 528 to 548 eV. The edge is where the cross-section first reaches 0.25 Mb, the mean energy is weighted by it, and a peak is a maximum that stands out by 3% of the highest. An initial-state shift is the depth of r²SCAN's 1s level with no hole, less the mean in the perfect cell. For that, the levels of the half of the atoms that lie furthest from the defect are aligned with the perfect cell's. The O is the hydroxyl's, or at a vacancy the one within 4 Å whose level the vacancy changes most, up or down. It's compared with the O at the same site of the perfect film. A film's spectrum would be the mean over all its O. The initial-state shifts aren't corrected for the charged defect's periodic images or background. In, Ga and Zn count as bonded to O within 2.65, 2.35 and 2.5 Å, and to H within 2.45, 2.2 and 2.25, and H to O within 1.3.", "film's_making": "The film is modelled by 7 cubic, periodic and stoichiometric cells of 156 atoms, with no surface and no hydrogen of their own. A learned potential cooled each from a melt, at 10 K/ps from 1,900 to 700 K, at no pressure. 1 more of this film's cells was dropped for beginning to crystallise. r²SCAN relaxed the cells to zero pressure, though a cube keeps a shear stress of about 1 GPa, and aged them: it put a vacancy (neutral, and +2) or a proton at each O, or a hydride beside each metal atom, relaxed, undid that and relaxed again, and kept any form that was over 0.04 eV lower with no O–O or metal–metal bond. A wider search can still find lower ones. A sputtered or ALD film isn't made so, and its structure may differ.", "known_errors": "At three sites in r²SCAN with a whole hole, a 3×3×3 mesh in place of the four k-points changed the cross-section by 1% on average, and moved the edge and peaks by at most 0.1 eV, though a faint peak can come or go. No larger cell was tried, and no second code has repeated a spectrum.", "lab_check": "Six measured peaks of crystalline β-Ga₂O₃, In₂O₃ and Mg(OH)₂ were compared with our nearest ones. On the scale that we had fixed beforehand, from the highest peaks of ZnO and MgO, r²SCAN's with a whole hole were 1.0 eV off on average, or 30% of the peaks' spacing, which misses our bar of 15%. That matched different peaks of MgO, so after seeing the spectra we set the scale here on ZnO alone. On it the miss is 0.5 eV (15%) with a whole hole in either functional, which is no fresh test. Half a hole does as well on the oxides, but gives no separate first peak in the hydroxide. The heights weren't checked, and we found no measured spectrum of a film like these or of a defect.", "series": "O K edges: oxygen vacancies in amorphous In–Zn oxide (In:Zn = 1:2)", "cell": {"name": "cell 1, site 131", "atoms_with_no_defect": "In24 Zn48 O84", "side_Å": 12.46, "film's_density_g/cm³": 6.17}, "charge": "+2", "metals_about_the_vacant_site_in_the_perfect_film": "In3Zn2", "atoms_within_4_Å_of_the_defect_or_described_below,_by_their_numbers_in_this_cell,_xyz_in_Å": "the vacant site: 0.00 0.00 0.00; O 139: -1.87 -0.29 1.03; Zn 35: -0.45 0.74 -2.00; O 83: -0.44 -1.34 -1.87; In 8: 1.73 1.46 0.68; In 23: -0.26 -0.75 2.28; O 127: 1.30 1.51 -1.39; Zn 48: -2.07 -1.04 -0.72; In 2: 1.56 -1.69 -1.26; O 91: 2.67 -0.29 -0.13; O 146: 1.32 -1.88 1.57; O 94: 0.98 0.93 2.65; O 140: -1.31 2.40 -1.24; O 131: 0.37 3.19 0.92; Zn 58: -1.74 2.81 0.71; O 151: -2.89 0.13 -2.26; Zn 68: 3.25 0.72 -1.79; In 11: 0.54 3.57 -1.24; Zn 40: 0.57 -3.65 1.16; Zn 69: -0.12 2.57 2.90; O 130: 1.01 -3.69 -0.71; O 79: 2.28 -0.85 -3.09", "O": "atom 83", "is": "the most changed O within 4 Å", "neighbours_(and_how_many_O_each_metal_has)": "Zn at 2.02 Å (4 O), Zn at 2.06 Å (4 O), Zn at 2.09 Å (4 O), In at 2.12 Å (5 O)", "from_the_defect_Å": 2.34, "in_the_perfect_film": "Zn at 1.90 Å (4 O), Zn at 2.01 Å (5 O), In at 2.10 Å (5 O)", "moved_from_there_Å": 0.35, "initial-state_shift_in_r²SCAN_eV": 0.6, "of_which_the_change_from_the_perfect_film_eV": 1.0, "absorption_in_the_perfect_film": {"cross-section_in_Mb_at_every_0.5_eV_from_528_eV": {"r²SCAN, whole hole": "0.00 0.00 0.00 0.00 0.02 0.06 0.15 0.29 0.47 0.71 0.99 1.02 0.90 0.78 0.67 0.56 0.51 0.52 0.55 0.60 0.59 0.58 0.56 0.56 0.60 0.57 0.48 0.40 0.38 0.42 0.45 0.48 0.55 0.55 0.54 0.52 0.47 0.43 0.40 0.39 0.40", "r²SCAN, half a hole": "0.00 0.00 0.01 0.02 0.06 0.13 0.23 0.35 0.50 0.74 0.94 0.98 0.99 0.98 0.85 0.71 0.62 0.60 0.65 0.70 0.70 0.67 0.65 0.72 0.77 0.69 0.55 0.47 0.46 0.48 0.51 0.59 0.61 0.63 0.63 0.60 0.56 0.50 0.48 0.49 0.46", "LAK, whole hole": "0.00 0.00 0.00 0.01 0.03 0.07 0.17 0.32 0.51 0.78 1.02 0.98 0.84 0.72 0.63 0.53 0.48 0.50 0.53 0.56 0.57 0.55 0.53 0.53 0.58 0.55 0.46 0.39 0.38 0.42 0.45 0.48 0.53 0.54 0.53 0.50 0.46 0.42 0.40 0.39 0.39"}, "peaks_in_eV_(and_Mb)": {"r²SCAN, whole hole": "533.3 (1.04), 537.7 (0.60), 540.1 (0.60), 544.2 (0.56)", "r²SCAN, half a hole": "534.2 (0.99), 537.7 (0.70), 539.9 (0.77), 544.7 (0.64)", "LAK, whole hole": "533.1 (1.03), 537.7 (0.57), 540.1 (0.58), 544.2 (0.54)"}, "edge_eV": {"r²SCAN, whole hole": 531.37, "r²SCAN, half a hole": 531.08, "LAK, whole hole": 531.29}, "mean_energy_eV": {"r²SCAN, whole hole": 538.78, "r²SCAN, half a hole": 538.85, "LAK, whole hole": 538.72}}, "absorption_with_the_defect": {"cross-section_in_Mb_at_every_0.5_eV_from_528_eV": {"r²SCAN, whole hole": "0.00 0.00 0.00 0.00 0.00 0.02 0.07 0.18 0.38 0.65 0.94 1.23 1.27 1.06 0.82 0.74 0.67 0.58 0.56 0.56 0.57 0.57 0.52 0.49 0.45 0.41 0.39 0.39 0.38 0.38 0.37 0.41 0.49 0.55 0.54 0.48 0.45 0.42 0.39 0.41 0.42", "r²SCAN, half a hole": "0.00 0.00 0.00 0.00 0.02 0.06 0.14 0.26 0.41 0.58 0.84 1.17 1.33 1.26 1.14 1.02 0.85 0.71 0.67 0.70 0.76 0.73 0.65 0.60 0.55 0.51 0.47 0.46 0.46 0.43 0.44 0.51 0.60 0.64 0.60 0.57 0.51 0.45 0.46 0.48 0.48", "LAK, whole hole": "0.00 0.00 0.00 0.00 0.00 0.03 0.08 0.20 0.43 0.71 1.01 1.25 1.22 0.99 0.75 0.68 0.62 0.55 0.54 0.54 0.54 0.54 0.50 0.47 0.43 0.39 0.38 0.37 0.38 0.38 0.37 0.41 0.49 0.54 0.53 0.47 0.44 0.42 0.38 0.40 0.42"}, "peaks_in_eV_(and_Mb)": {"r²SCAN, whole hole": "533.8 (1.29), 544.7 (0.56)", "r²SCAN, half a hole": "534.0 (1.33), 538.1 (0.77), 544.4 (0.64)", "LAK, whole hole": "533.7 (1.27), 544.7 (0.54)"}, "edge_eV": {"r²SCAN, whole hole": 531.71, "r²SCAN, half a hole": 531.45, "LAK, whole hole": 531.63}, "mean_energy_eV": {"r²SCAN, whole hole": 538.53, "r²SCAN, half a hole": 538.62, "LAK, whole hole": 538.48}}, "change_from_the_perfect_film_eV": {"edge": {"r²SCAN, whole hole": 0.34, "r²SCAN, half a hole": 0.37, "LAK, whole hole": 0.34}, "mean energy": {"r²SCAN, whole hole": -0.25, "r²SCAN, half a hole": -0.23, "LAK, whole hole": -0.25}}, "run_times": ["r²SCAN ground state, with core levels and field gradients, in VASP, 2 runs (155 to 156 atoms): 585 to 653 s each on 16 vCPUs (AMD EPYC).", "r²SCAN single point with a core hole, and its absorption at that density, in VASP, 2 runs (155 to 156 atoms): 1,293 to 1,510 s each on 16 vCPUs (AMD EPYC, Intel Xeon).", "r²SCAN single point with half a core hole, and its absorption at that density, in VASP, 2 runs (155 to 156 atoms): 1,200 to 1,231 s each on 16 vCPUs (AMD EPYC, Intel Xeon).", "LAK single point with a core hole, and its absorption at that density, in VASP, 2 runs (155 to 156 atoms): 2,488 to 2,639 s each on 16 vCPUs (AMD EPYC).", "LAK ground state, with core levels and field gradients, in VASP, 2 runs (155 to 156 atoms): 831 s each on 16 vCPUs (AMD EPYC)."]}